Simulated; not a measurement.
{"formula": "Pm2(CN2)S2", "space_group": "C2/m", "property": "relaxed structure and formation energy", "method": {"name": "r²SCAN", "program": "our DFT code", "known_error": "On compounds of trivalent lanthanides with 4f in the core in our tests, it missed measured volumes by 1.5% and five formation enthalpies by 0.1 eV per atom on average. Its competing phases and elements may have used any of our builds. Put on one zero, their energies agreed within 0.13 meV per atom in nine of ten, but about one magnetic run in fifty ended in another state."}, "notes": ["A learned potential took the relaxation's first steps, and DFT finished it. No distortion of lower symmetry was looked for, except any that an order of spins or orbitals brings, so the crystal may be unstable against one.", "The hull is built from a list of measured and predicted phases of these elements, in the same method. Most of those were relaxed by a learned potential and then loosely by DFT, which in a few left the potential's cell as it was.", "The density takes Pm's mass number as 145.", "Our list of phases has no other structure of this formula, so none was compared.", "Pm is calculated as trivalent, with its 4f electrons held in the core, so their moment and levels are left out. Its PAW file is pslibrary's, regenerated with an added f projector that was set by agreement with VASP.", "Holding 4f in the core leaves false steps in formation energy from one lanthanide to the next. The energy above the hull mostly cancels these steps. A frozen 4f shell overstates the lanthanides' contraction. In our r²SCAN tests against measured cells, insulators' volumes were typically 2% too large with Pr or Nd and 1 to 2% too small with Dy to Tm, against 0.5% too large with Y, La or Lu.", "Promethium has no stable isotope, so this crystal is radioactive.", "The gap in r²SCAN is usually too narrow, but the 4f levels that are left out, above all Pr's and Tb's, can really lie inside a wide gap, and make the real one narrower still."], "values": {"formation_energy_eV_per_atom": -1.634, "energy_above_hull_meV_per_atom": 0, "band_gap_eV": 3.12, "gap_is_direct": false, "least_direct_gap_eV": 3.17, "density_g_per_cm3": 4.98, "volume_Å3_per_atom": 18.78, "magnetic_order_without_4f_moments": "none", "dimensions_of_bonding": 3, "is_polar": false, "nearest_neighbours_Å": {"C–N": 1.23, "Pm–N": 2.59, "Pm–S": 2.81}, "neighbours": {"Pm": "3 N (2 at 2.59 and 1 at 2.60 Å) and 4 S (1 at 2.81, 1 at 2.83 and 2 at 2.84 Å)", "C": "2 N at 1.23 Å (180° apart)", "N": "1 C at 1.23 Å and 3 Pm (2 at 2.59 and 1 at 2.60 Å)", "S": "4 Pm (1 at 2.81, 1 at 2.83 and 2 at 2.84 Å)"}, "lowest_mixture_of_other_formulas": [{"formula": "Pm2(CN2)3", "space_group": "C2/m", "share_of_atoms": 0.524, "formation_energy_eV_per_atom": -0.9, "structure_is_by_analogy": true}, {"formula": "Pm2S3", "space_group": "Pnma", "share_of_atoms": 0.476, "formation_energy_eV_per_atom": -2.397, "structure_is_by_analogy": true}], "energy_above_that_mixture_meV_per_atom": -21}, "structure": {"cell": {"a": 9.243, "b": 4.136, "c": 6.955, "beta": 98.53}, "sites": [["Pm", "4i", 0.3184, 0, 0.2531], ["C", "2a", 0, 0, 0], ["N", "4i", 0.1202, 0, 0.9451], ["S", "4i", 0.3724, 0, 0.661]], "relaxed_in": "r²SCAN", "before_relaxation": {"source": "a calculated one from the Alexandria database", "space_group": "C2/m", "cell": {"a": 9.265, "b": 4.142, "c": 6.984, "beta": 98.56}, "sites": [["Pm", "4i", 0.3179, 0, 0.2541], ["C", "2a", 0, 0, 0], ["N", "4i", 0.1207, 0, 0.9446], ["S", "4i", 0.3725, 0, 0.6598]]}}, "notes_on_the_results": {"notes": ["Through its 3 N and 4 S, Pm shares edges with 7 Pm, and corners with 4 Pm. That count leaves out C.", "The formation energy is relative to double hcp Pm, graphite, N₂ molecules and orthorhombic S₈.", "No moments survive from a start with parallel spins.", "The band gap is indirect, from the zone-boundary point k = (1, 0, 0) to a point near k = (0.73, 0.25, 0.28). The least direct gap lies at the zone-boundary point k = (1, 0, 0). Here k is in the reciprocal axes of the conventional cell."]}, "run_times": {"relaxation_and_ground_state": ["The learned potential PET-OMat, first guess at the structure, which DFT may not use (7 atoms): 9 s on 4 vCPUs (Intel Xeon).", "Our DFT code, r²SCAN single point, 2 runs (7 atoms): 11 s (300 k-points) and 22 s (72 k-points, spin-polarised) on 4 vCPUs (Intel Xeon).", "Our DFT code, r²SCAN relaxation (7 atoms, 72 k-points, 6 steps): 15 s on 4 vCPUs (Intel Xeon).", "Our DFT code, r²SCAN single point with band energies, 3 runs (7 atoms, 72 k-points): from 9 s (bands at 142 k-points) to 19 s (bands at 26 k-points) on 4 vCPUs (Intel Xeon), summing to 37 s.", "Together these used 6.3 vCPU-minutes."]}}